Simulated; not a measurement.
{"formula": "Mg3Bi2", "space_group": "P-3m1", "property": "a calculation that gave no result", "of": "the volume at which its energy is least, and the bulk modulus", "method": {"name": "AFQMC on the volume, starting from the crystal as relaxed in r²SCAN+rVV10", "program": "Our DFT code; VASP 6.6.1", "in_general": "Auxiliary-field quantum Monte Carlo (AFQMC), without a constraint, in a supercell of up to 168 electrons, carried to the infinite crystal by Hartree–Fock and the random-phase approximation (RPA). It takes three volumes, without vibrations. For twelve simple crystals its volumes lay 0.9% above the measurements in Goldzak et al. (2022) on average, and r²SCAN's 1.2%. Its bulk moduli missed by 2% (at most 8%), and r²SCAN's by 3%. Our DFT code does the random walk, with harder atomic datasets than a ground state's, at their own cutoff. VASP gives Hartree–Fock and the RPA. Our own scripts choose the supercells, extrapolate in the basis and the k-mesh, and add the parts."}, "notes": ["Its times may leave out other runs that it had begun."], "structure": {"cell": {"a": 4.647, "c": 7.373}, "sites": [["Mg", "1a", 0, 0, 0], ["Mg", "2d", "1/3", "2/3", 0.3711], ["Bi", "2d", "1/3", "2/3", 0.7773]], "relaxed_in": "r²SCAN+rVV10", "starting_structure": "a calculated one from the Materials Project"}, "notes_on_the_results": {"notes": ["Starting from PBEsol's orbitals, Hartree–Fock gives it a gap of only 1.6 eV on one k-mesh, and this set-up takes the RPA on its orbitals only from a gap of 2 eV."]}, "run_times": {"this_calculation": ["Our DFT code, PBEsol ground state (5 atoms, 18 k-points): 1 s on 4 vCPUs (AMD EPYC).", "Our DFT code, r²SCAN+rVV10 relaxation in a fixed cell, 4 runs (5 atoms, 320 k-points): from 5 s (1 step) to 8 s (3 steps) on 4 vCPUs (AMD EPYC), summing to 27 s.", "Our DFT code, r²SCAN+rVV10 relaxation in a fixed cell (5 atoms, 320 k-points, 3 steps): 4 s on 16 vCPUs (AMD EPYC)."]}}